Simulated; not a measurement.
{"material": "Pt₂Ga₃ on InGaAs₂(001)", "family": "metallic compounds on III–V and II–VI semiconductors", "design": {"semiconductor": "InGaAs2", "face": "(001)", "contact": "Pt2Ga3"}, "name": "Pt₂Ga₃ on InGaAs₂(001)", "semiconductor": "InGaAs2", "semiconductor_face": "(001)", "contact": "Pt2Ga3", "contact_structure": "relaxed from COD 7221119", "contact_space_group": "P-3m1", "spin": "none, so any magnetic order is left out", "terminating_element": null, "segregated_element": null, "method": "Periodic cells of alternating semiconductor and contact, each with two interfaces and its own orientation of the contact, which takes the strain. The learned potential PET-MAD chose each cell's endings and arrangement. Our DFT code then relaxed all but the semiconductor's middle in r²SCAN (PAW, 480 eV). A barrier joins r²SCAN's Fermi level to the bulk's HSE06 band edges through the electrostatic potential in that middle, with spin–orbit coupling in the valence edge. It and the interface energy are means of the cell's two interfaces. The interface energy is against the bulk semiconductor and the strained contact, whose strain energy is the learned potential's, at the chemical potentials given, which are in the middle of any range that is left free, and against the pure element for any added atoms. That with no reservoir has each cell at the potentials that favour it least, of those that the two crystals allow with the difference between the two mixed elements held as given. A relaxation has settled once its forces are under 0.12 eV/Å and the next step promises under 0.03 eV, or once they are under 0.35 eV/Å and two steps have gained under 0.03 eV.", "check_against_measurements": {"summary": "This method failed its comparison with measurements on such contacts. Against 47 published barriers of cleanly laid contacts on III–V crystals, nearly all pure metals and two on an antimony-covered face, it was 0.30 eV off (root mean square), and 0.19 eV too low on average. The difference between two contacts on one crystal was 0.22 eV off, which is worse than the 0.17 eV of predicting none, though the difference between two semiconductors under one metal did beat that. These compounds, the ordered alloys and interface energies are unchecked. So these values are this method's, and aren't known to be a real contact's.", "properties": {}}, "notes": ["arsenic's chemical potential is against its layers as r²SCAN relaxed them, which lie much further apart than in grey arsenic", "every interface is clean and at 0 K; the search lets the outer 3 to 4 Å of each crystal mix, which for a reactive metal can take up most or all of the contact, as that may be only 11 Å thick", "the search is short and can miss the lowest arrangement, and the barriers have no image lowering or band bending", "the k-mesh is shifted to leave out the zone's centre, so states at a band's very edge aren't sampled; a negative barrier means that the Fermi level lies in the band, and its size is rough", "VASP supplied the band edges' small steps from the k-mesh to the true extrema, and the spin–orbit shift", "the two mixed elements' chemical potentials differ as the energies of formation of InAs and GaAs do, or as nearly as the contact allows", "InGaAs₂ is an ordered crystal, which stands for the alloy with equal parts"], "caution": "Some of these results are doubtful; see the notes after them.", "electron_barrier_eV": 0.0, "hole_barrier_eV": 0.52, "hse06_band_gap_eV": 0.52, "interface_energy_J_per_m2": 0.92, "interface_energy_with_no_reservoir_J_per_m2": 1.03, "values_are": "means over the cells", "cells_without_a_result": 0, "barrier_standard_error_eV": 0.08, "barrier_standard_error_is": "from the 0.14 eV by which such a contact's cells usually scatter", "chemical_potentials_against_the_elements_eV": {"In": -0.36, "Ga": -0.49, "As": -0.36, "Pt": -0.87}, "cells": [{"contact_face": "(01-11)", "contact_strains_percent": [3.1, 2.6], "area_angstrom2": 86.3, "formula": "As40Ga60In25Pt30", "electron_barrier_eV": 0.05, "hole_barrier_eV": 0.47, "interface_energy_J_per_m2": 0.77, "k_mesh": [4, 4, 1], "largest_force_eV_per_angstrom": 0.077, "relaxation_settled": true, "thickest_mixed_layer_angstrom": 1.8, "contact_atoms": 70, "contact_atoms_over_3.6_angstrom_from_the_semiconductors": 42, "structure_from_the_learned_potential": {"lattice_angstrom": [[4.154, 8.308, 0.0], [-8.308, 4.154, 0.0], [1.579, -2.432, 39.232]], "species": ["Ga", "Ga", "Ga", "Ga", "Ga", "Ga", "Pt", "Pt", "Ga", "Ga", "Ga", "Pt", "Pt", "Pt", "Pt", "Ga", "Ga", "In", "In", "In", "In", "In", "As", "As", "As", "As", "As", "Ga", "Ga", "Ga", "Ga", "Ga", "As", "As", "As", "As", "As", "In", "In", "In", "In", "In", "As", "As", "As", "As", "As", "Ga", "Ga", "Ga", "Ga", "Ga", "As", "As", "As", "As", "As", "In", "In", "In", "In", "In", "As", "As", "As", "As", "As", "Ga", "Ga", "Ga", "Ga", "Ga", "As", "As", "As", "As", "As", "In", "In", "In", "In", "In", "As", "As", "As", "As", "As", "Ga", "Ga", "Ga", "Ga", "Ga", "As", "As", "As", "As", "As", "In", "In", "In", "Pt", "In", "Pt", "Pt", "Ga", "Ga", "Ga", "Pt", "Pt", "In", "Pt", "Ga", "Ga", "Ga", "Ga", "Ga", "Pt", "Pt", "Pt", "Ga", "Ga", "Ga", "Pt", "Pt", "Pt", "Ga", "Ga", "Ga", "Ga", "Ga", "Ga", "Pt", "Pt", "Pt", "Ga", "Ga", "Ga", "Pt", "Pt", "Pt", "Ga", "Ga", "Ga", "Ga", "Ga", "Ga", "Pt", "Pt", "Pt", "Ga", "Ga", "Ga", "Pt", "Pt", "Pt"], "cartesian_positions_angstrom": [[1.663, 6.045, -14.887], [-2.462, 4.706, -14.71], [-2.514, 11.598, -14.695], [0.964, 2.003, -13.379], [0.7, 9.014, -13.402], [-3.659, 7.259, -13.114], [-1.687, 2.589, -13.059], [-1.928, 9.499, -12.965], [-4.452, 3.856, -12.685], [-4.372, 10.282, -12.711], [-0.022, 4.711, -12.657], [-5.923, 8.179, -12.422], [1.458, 6.852, -12.482], [-2.423, 5.218, -12.199], [-6.878, 3.981, -12.19], [-1.012, 7.367, -12.108], [3.143, 8.717, -12.055], [-6.192, 6.156, -10.584], [-2.033, 10.387, -10.36], [-2.047, 2.848, -10.387], [2.105, 5.683, -10.16], [-2.115, 6.027, -9.728], [0.035, 2.175, -8.822], [-4.086, 2.129, -8.796], [-4.095, 10.331, -8.683], [-4.377, 6.258, -8.59], [0.12, 6.2, -8.49], [-4.226, 4.13, -7.293], [-4.151, 8.333, -7.226], [-0.024, 0.059, -7.418], [0.003, 4.077, -7.213], [0.088, 8.394, -7.302], [-6.295, 4.149, -5.949], [2.084, 4.151, -5.879], [2.132, 8.328, -5.939], [-2.121, 4.142, -5.927], [-2.023, 8.31, -5.944], [-2.077, 10.385, -4.323], [-6.231, 6.231, -4.323], [2.077, 6.231, -4.323], [-2.077, 2.077, -4.323], [-2.077, 6.231, -4.323], [-4.154, 2.077, -2.726], [-4.154, 6.231, -2.726], [-4.154, 10.385, -2.726], [0.0, 2.077, -2.726], [0.0, 6.231, -2.726], [-4.154, 4.154, -1.363], [-4.154, 8.308, -1.363], [0.0, 0.0, -1.363], [0.0, 4.154, -1.363], [0.0, 8.308, -1.363], [-6.231, 4.154, 0.0], [2.077, 4.154, 0.0], [2.077, 8.308, 0.0], [-2.077, 4.154, 0.0], [-2.077, 8.308, 0.0], [-2.077, 10.385, 1.597], [-6.231, 6.231, 1.597], [2.077, 6.231, 1.597], [-2.077, 2.077, 1.597], [-2.077, 6.231, 1.597], [-4.154, 2.077, 3.195], [-4.154, 6.231, 3.195], [-4.154, 10.385, 3.195], [0.0, 2.077, 3.195], [0.0, 6.231, 3.195], [-4.154, 4.154, 4.557], [-4.154, 8.308, 4.557], [0.0, 0.0, 4.557], [0.0, 4.154, 4.557], [0.0, 8.308, 4.557], [-6.231, 4.123, 5.922], [2.071, 4.131, 5.934], [2.08, 8.334, 5.918], [-2.067, 4.149, 5.935], [-2.082, 8.32, 5.934], [2.047, 6.246, 7.475], [-2.116, 6.24, 7.513], [-6.27, 6.184, 7.512], [-1.999, 2.085, 7.55], [-2.058, 10.379, 7.563], [-4.207, 10.446, 9.086], [-0.024, 6.231, 9.095], [-4.205, 6.184, 9.11], [-4.079, 2.052, 9.127], [0.049, 2.027, 9.236], [-4.255, 8.328, 10.331], [0.042, 4.189, 10.48], [0.152, 8.272, 10.489], [-4.157, 4.114, 10.51], [-4.191, 12.39, 10.669], [-2.133, 8.557, 11.543], [-2.024, 3.91, 11.874], [2.108, 4.477, 11.909], [-6.139, 3.922, 12.004], [2.05, 8.189, 12.179], [-2.122, 6.358, 12.787], [-6.5, 6.301, 12.979], [-3.083, 2.039, 13.776], [2.455, 6.164, 13.748], [-3.222, 9.346, 13.858], [-5.662, 3.064, 14.424], [-1.734, 4.391, 14.59], [-4.188, 11.956, 14.892], [0.162, 6.154, 14.914], [-4.162, 5.022, 15.05], [-2.618, 7.126, 15.368], [-6.724, 5.605, 15.48], [-5.448, 8.109, 15.528], [1.614, 8.286, 15.523], [-0.744, 2.429, 15.734], [-0.924, 9.202, 15.712], [-5.928, 3.51, 16.944], [-1.865, 4.97, 17.036], [2.244, 6.534, 17.258], [-0.348, 7.064, 17.369], [-0.21, 0.2, 17.434], [-4.417, 5.768, 17.49], [-2.855, 7.898, 17.75], [1.347, 9.45, 17.68], [-6.908, 6.391, 17.901], [-5.35, 8.541, 18.283], [-1.101, 9.822, 18.355], [-1.134, 2.924, 18.382], [0.357, 5.087, 18.762], [-3.644, 10.662, 18.751], [-3.727, 3.74, 18.77], [-0.429, 7.729, 19.887], [-0.501, 0.781, 19.942], [-4.6, 6.406, 19.978], [-3.03, 8.541, 20.282], [-3.002, 1.561, 20.335], [1.132, 3.01, 20.323], [-5.55, 9.196, 20.766], [-1.364, 10.56, 20.822], [-1.41, 3.633, 20.858], [0.188, 5.725, 21.297], [-3.891, 11.256, 21.293], [-3.93, 4.333, 21.272], [-2.319, 6.47, 21.586], [1.783, 7.866, 21.725], [-6.487, 5.073, 21.582], [-3.153, 9.115, 22.819], [-3.187, 2.189, 22.872], [0.906, 3.566, 22.841], [2.501, 5.768, 23.194], [-5.696, 2.964, 23.283], [-1.679, 4.336, 23.327], [0.007, 6.258, 23.881], [-4.101, 11.828, 23.79], [-4.143, 5.041, 23.864], [-2.526, 7.024, 24.108], [1.599, 8.489, 24.285], [-6.665, 5.632, 24.101]]}, "structure_relaxed_in_r2scan": {"lattice_angstrom": [[4.154, 8.308, 0.0], [-8.308, 4.154, 0.0], [1.565, -2.41, 39.228]], "species": ["Ga", "Ga", "Ga", "Ga", "Ga", "Ga", "Pt", "Pt", "Ga", "Ga", "Ga", "Pt", "Pt", "Pt", "Pt", "Ga", "Ga", "In", "In", "In", "In", "In", "As", "As", "As", "As", "As", "Ga", "Ga", "Ga", "Ga", "Ga", "As", "As", "As", "As", "As", "In", "In", "In", "In", "In", "As", "As", "As", "As", "As", "Ga", "Ga", "Ga", "Ga", "Ga", "As", "As", "As", "As", "As", "In", "In", "In", "In", "In", "As", "As", "As", "As", "As", "Ga", "Ga", "Ga", "Ga", "Ga", "As", "As", "As", "As", "As", "In", "In", "In", "In", "In", "As", "As", "As", "As", "As", "Ga", "Ga", "Ga", "Ga", "Ga", "As", "As", "As", "As", "As", "In", "In", "In", "Pt", "In", "Pt", "Pt", "Ga", "Ga", "Ga", "Pt", "Pt", "In", "Pt", "Ga", "Ga", "Ga", "Ga", "Ga", "Pt", "Pt", "Pt", "Ga", "Ga", "Ga", "Pt", "Pt", "Pt", "Ga", "Ga", "Ga", "Ga", "Ga", "Ga", "Pt", "Pt", "Pt", "Ga", "Ga", "Ga", "Pt", "Pt", "Pt", "Ga", "Ga", "Ga", "Ga", "Ga", "Ga", "Pt", "Pt", "Pt", "Ga", "Ga", "Ga", "Pt", "Pt", "Pt"], "cartesian_positions_angstrom": [[1.691, 6.016, -14.887], [-2.449, 4.699, -14.659], [-2.493, 11.598, -14.668], [0.966, 1.972, -13.396], [0.679, 9.02, -13.342], [-3.66, 7.266, -13.081], [-1.681, 2.574, -13.096], [-1.966, 9.441, -12.967], [-4.447, 3.88, -12.685], [-4.359, 10.29, -12.673], [-0.051, 4.7, -12.645], [-5.949, 8.169, -12.471], [1.47, 6.849, -12.478], [-2.433, 5.218, -12.171], [-6.857, 3.981, -12.206], [-1.008, 7.316, -12.147], [3.168, 8.705, -12.079], [-6.192, 6.132, -10.607], [-2.034, 10.437, -10.357], [-2.037, 2.874, -10.399], [2.111, 5.635, -10.171], [-2.116, 5.953, -9.684], [0.037, 2.179, -8.818], [-4.074, 2.11, -8.792], [-4.1, 10.32, -8.668], [-4.389, 6.279, -8.572], [0.139, 6.213, -8.482], [-4.237, 4.124, -7.304], [-4.154, 8.335, -7.214], [-0.027, 0.056, -7.428], [-0.002, 4.087, -7.217], [0.09, 8.394, -7.297], [-6.3, 4.149, -5.95], [2.077, 4.155, -5.873], [2.135, 8.329, -5.933], [-2.131, 4.147, -5.93], [-2.024, 8.309, -5.941], [-2.077, 10.385, -4.323], [-6.231, 6.231, -4.323], [2.077, 6.231, -4.323], [-2.077, 2.077, -4.323], [-2.077, 6.231, -4.323], [-4.154, 2.077, -2.726], [-4.154, 6.231, -2.726], [-4.154, 10.385, -2.726], [0.0, 2.077, -2.726], [0.0, 6.231, -2.726], [-4.154, 4.154, -1.363], [-4.154, 8.308, -1.363], [0.0, 0.0, -1.363], [0.0, 4.154, -1.363], [0.0, 8.308, -1.363], [-6.231, 4.154, 0.0], [2.077, 4.154, 0.0], [2.077, 8.308, 0.0], [-2.077, 4.154, 0.0], [-2.077, 8.308, 0.0], [-2.077, 10.385, 1.597], [-6.231, 6.231, 1.597], [2.077, 6.231, 1.597], [-2.077, 2.077, 1.597], [-2.077, 6.231, 1.597], [-4.154, 2.077, 3.195], [-4.154, 6.231, 3.195], [-4.154, 10.385, 3.195], [0.0, 2.077, 3.195], [0.0, 6.231, 3.195], [-4.154, 4.154, 4.557], [-4.154, 8.308, 4.557], [0.0, 0.0, 4.557], [0.0, 4.154, 4.557], [0.0, 8.308, 4.557], [-6.23, 4.121, 5.913], [2.072, 4.138, 5.922], [2.08, 8.332, 5.913], [-2.066, 4.149, 5.926], [-2.08, 8.317, 5.92], [2.047, 6.243, 7.485], [-2.101, 6.24, 7.511], [-6.27, 6.189, 7.504], [-1.997, 2.085, 7.553], [-2.054, 10.372, 7.557], [-4.195, 10.437, 9.078], [-0.024, 6.232, 9.103], [-4.197, 6.186, 9.084], [-4.082, 2.054, 9.115], [0.056, 2.026, 9.221], [-4.252, 8.312, 10.33], [0.045, 4.18, 10.494], [0.174, 8.282, 10.496], [-4.156, 4.13, 10.489], [-4.181, 12.386, 10.652], [-2.127, 8.536, 11.542], [-2.049, 3.907, 11.841], [2.109, 4.462, 11.906], [-6.129, 3.917, 11.954], [2.079, 8.229, 12.139], [-2.138, 6.361, 12.838], [-6.507, 6.274, 12.989], [-3.058, 2.069, 13.806], [2.463, 6.203, 13.703], [-3.222, 9.401, 13.834], [-5.656, 3.082, 14.429], [-1.697, 4.421, 14.617], [-4.189, 11.956, 14.907], [0.225, 6.122, 14.903], [-4.138, 5.0, 15.073], [-2.689, 7.18, 15.407], [-6.741, 5.628, 15.514], [-5.438, 8.128, 15.524], [1.604, 8.305, 15.558], [-0.78, 2.395, 15.736], [-0.924, 9.189, 15.7], [-5.94, 3.502, 16.928], [-1.877, 4.976, 17.036], [2.246, 6.526, 17.263], [-0.374, 7.054, 17.341], [-0.212, 0.196, 17.448], [-4.448, 5.75, 17.496], [-2.867, 7.874, 17.791], [1.354, 9.415, 17.734], [-6.931, 6.436, 17.903], [-5.373, 8.542, 18.327], [-1.105, 9.841, 18.342], [-1.123, 2.932, 18.36], [0.348, 5.089, 18.749], [-3.644, 10.66, 18.751], [-3.728, 3.716, 18.753], [-0.454, 7.736, 19.854], [-0.494, 0.786, 19.937], [-4.615, 6.396, 19.963], [-3.057, 8.553, 20.287], [-2.988, 1.565, 20.351], [1.144, 3.02, 20.363], [-5.574, 9.212, 20.8], [-1.366, 10.529, 20.812], [-1.396, 3.625, 20.836], [0.138, 5.75, 21.287], [-3.93, 11.259, 21.309], [-3.918, 4.319, 21.242], [-2.352, 6.479, 21.604], [1.757, 7.865, 21.733], [-6.486, 5.076, 21.619], [-3.15, 9.122, 22.823], [-3.189, 2.187, 22.88], [0.899, 3.566, 22.87], [2.471, 5.751, 23.241], [-5.705, 2.93, 23.249], [-1.659, 4.313, 23.318], [-0.012, 6.315, 23.842], [-4.133, 11.866, 23.753], [-4.12, 5.02, 23.796], [-2.538, 7.014, 24.134], [1.586, 8.483, 24.304], [-6.598, 5.609, 24.149]]}}, {"contact_face": "(10-11)", "contact_strains_percent": [3.1, 2.6], "area_angstrom2": 86.3, "formula": "As38Ga56In24Pt30", "electron_barrier_eV": 0.01, "hole_barrier_eV": 0.51, "interface_energy_J_per_m2": 0.97, "rough_electron_barriers_at_the_semiconductors_upper_and_lower_faces_from_the_field_in_its_middle_eV": [0.11, -0.1], "depth_of_the_deepest_atom_whose_bonding_differs_from_the_bulks_angstrom": 4.6, "k_mesh": [4, 4, 1], "largest_force_eV_per_angstrom": 0.093, "relaxation_settled": true, "thickest_mixed_layer_angstrom": 0.0, "contact_atoms": 66, "contact_atoms_over_3.6_angstrom_from_the_semiconductors": 40, "structure_from_the_learned_potential": {"lattice_angstrom": [[4.154, 8.308, 0.0], [-8.308, 4.154, 0.0], [1.295, 0.527, 36.945]], "species": ["Pt", "Pt", "Pt", "Pt", "Pt", "Pt", "Ga", "Ga", "Ga", "Ga", "Ga", "Ga", "Ga", "Ga", "Ga", "Pt", "Pt", "Pt", "Pt", "Pt", "Pt", "In", "As", "As", "In", "In", "As", "Ga", "Ga", "Ga", "Ga", "Ga", "As", "As", "As", "As", "As", "In", "In", "In", "In", "In", "As", "As", "As", "As", "As", "Ga", "Ga", "Ga", "Ga", "Ga", "As", "As", "As", "As", "As", "In", "In", "In", "In", "In", "As", "As", "As", "As", "As", "Ga", "Ga", "Ga", "Ga", "Ga", "As", "As", "As", "As", "As", "In", "In", "In", "In", "In", "As", "As", "As", "As", "As", "Ga", "Ga", "Ga", "Ga", "Ga", "As", "As", "As", "As", "As", "In", "In", "In", "In", "In", "In", "Pt", "Pt", "Pt", "Pt", "Pt", "Pt", "Ga", "Ga", "Ga", "Ga", "Ga", "Ga", "Ga", "Ga", "Ga", "Pt", "Pt", "Pt", "Pt", "Pt", "Pt", "Ga", "Ga", "Ga", "Ga", "Ga", "Ga", "Ga", "Ga", "Ga", "Pt", "Pt", "Pt", "Pt", "Pt", "Pt", "Ga", "Ga", "Ga", "Ga", "Ga", "Ga", "Ga", "Ga", "Ga"], "cartesian_positions_angstrom": [[-0.904, 1.099, -13.096], [-0.824, 8.034, -13.0], [-5.099, 6.549, -12.807], [1.943, 6.549, -12.937], [-6.46, 3.887, -12.91], [-2.33, 5.423, -13.026], [-4.256, 11.238, -11.556], [-1.717, 10.068, -11.631], [-0.196, 5.848, -11.555], [-5.774, 8.704, -11.323], [1.279, 8.523, -11.429], [-1.803, 3.317, -11.653], [-3.071, 7.215, -11.309], [-7.314, 6.285, -11.665], [-4.589, 4.494, -11.184], [-3.61, 9.237, -9.932], [-0.756, 1.011, -10.219], [-0.831, 7.915, -10.037], [0.189, 3.941, -10.007], [-3.711, 2.316, -10.394], [-4.582, 6.165, -9.248], [0.983, 6.277, -8.726], [-4.826, 11.201, -8.96], [-1.352, 10.241, -8.678], [-1.996, 5.511, -9.035], [-2.223, 2.08, -8.16], [-7.134, 6.104, -8.683], [-4.619, 4.228, -7.76], [-4.176, 8.07, -7.643], [0.038, 0.161, -7.104], [0.242, 3.952, -7.305], [-0.419, 8.291, -7.425], [-6.212, 4.145, -5.849], [2.244, 4.184, -5.951], [1.893, 8.388, -6.008], [-2.028, 4.104, -6.164], [-2.297, 8.246, -5.92], [-2.077, 10.385, -4.323], [-6.231, 6.231, -4.323], [2.077, 6.231, -4.323], [-2.077, 2.077, -4.323], [-2.077, 6.231, -4.323], [-4.154, 2.077, -2.726], [-4.154, 6.231, -2.726], [-4.154, 10.385, -2.726], [0.0, 2.077, -2.726], [0.0, 6.231, -2.726], [-4.154, 4.154, -1.363], [-4.154, 8.308, -1.363], [0.0, 0.0, -1.363], [0.0, 4.154, -1.363], [0.0, 8.308, -1.363], [-6.231, 4.154, 0.0], [2.077, 4.154, 0.0], [2.077, 8.308, 0.0], [-2.077, 4.154, 0.0], [-2.077, 8.308, 0.0], [-2.077, 10.385, 1.597], [-6.231, 6.231, 1.597], [2.077, 6.231, 1.597], [-2.077, 2.077, 1.597], [-2.077, 6.231, 1.597], [-4.154, 2.077, 3.195], [-4.154, 6.231, 3.195], [-4.154, 10.385, 3.195], [0.0, 2.077, 3.195], [0.0, 6.231, 3.195], [-4.154, 4.154, 4.557], [-4.154, 8.308, 4.557], [0.0, 0.0, 4.557], [0.0, 4.154, 4.557], [0.0, 8.308, 4.557], [-6.234, 4.173, 5.918], [2.071, 4.146, 5.939], [2.079, 8.304, 5.928], [-2.069, 4.145, 5.933], [-2.076, 8.286, 5.911], [-2.085, 10.38, 7.465], [-2.094, 6.225, 7.526], [2.022, 6.232, 7.53], [-2.014, 2.065, 7.533], [-6.23, 6.228, 7.551], [-4.154, 2.104, 9.038], [-4.16, 10.363, 9.065], [-4.149, 6.232, 9.157], [-0.049, 6.228, 9.17], [0.038, 2.032, 9.209], [-0.009, 8.391, 10.425], [-4.121, 4.114, 10.464], [-4.17, 8.349, 10.467], [-4.113, 12.339, 10.524], [-0.04, 4.138, 10.551], [2.051, 8.234, 11.795], [-2.113, 8.446, 11.884], [-6.107, 4.12, 11.91], [-2.105, 3.966, 11.948], [2.047, 4.267, 11.968], [-2.352, 6.196, 13.256], [-6.116, 6.293, 13.499], [1.2, 6.423, 13.58], [-1.72, 1.799, 13.612], [-0.975, 10.623, 13.664], [-4.083, 9.348, 13.823], [0.394, 8.842, 15.149], [-3.846, 7.095, 15.308], [3.196, 7.248, 15.365], [0.309, 1.597, 15.369], [-0.805, 6.098, 15.442], [-5.131, 4.547, 15.437], [-0.288, 3.842, 16.335], [-1.78, 8.187, 16.38], [-4.378, 2.528, 16.616], [-7.116, 3.62, 16.638], [-5.965, 6.634, 16.655], [-2.88, 5.088, 16.644], [-4.504, 9.354, 16.695], [-1.743, 0.973, 16.698], [1.23, 6.514, 16.82], [-2.35, 9.95, 18.136], [-2.325, 3.072, 18.104], [1.783, 4.462, 18.179], [0.354, 8.625, 18.173], [-3.827, 7.218, 18.218], [0.362, 1.719, 18.269], [1.033, 6.633, 19.569], [-7.272, 3.798, 19.492], [-3.112, 5.204, 19.506], [-0.307, 3.833, 19.535], [-4.426, 9.231, 19.67], [-4.45, 2.369, 19.586], [-1.666, 0.885, 19.682], [-5.824, 6.371, 19.667], [-1.687, 7.76, 19.609], [3.145, 7.172, 21.036], [-5.13, 4.377, 21.058], [-0.994, 5.788, 21.015], [-2.398, 3.085, 21.067], [1.822, 4.44, 21.128], [-2.394, 9.965, 21.115], [-1.716, 1.068, 22.446], [-5.853, 6.546, 22.414], [-1.708, 7.978, 22.47], [1.104, 6.487, 22.518], [-7.248, 3.76, 22.454], [-3.06, 5.037, 22.617], [-0.265, 3.665, 22.548], [-4.377, 9.1, 22.691], [-4.412, 2.227, 22.565]]}, "structure_relaxed_in_r2scan": {"lattice_angstrom": [[4.154, 8.308, 0.0], [-8.308, 4.154, 0.0], [1.33, 0.324, 36.95]], "species": ["Pt", "Pt", "Pt", "Pt", "Pt", "Pt", "Ga", "Ga", "Ga", "Ga", "Ga", "Ga", "Ga", "Ga", "Ga", "Pt", "Pt", "Pt", "Pt", "Pt", "Pt", "In", "As", "As", "In", "In", "As", "Ga", "Ga", "Ga", "Ga", "Ga", "As", "As", "As", "As", "As", "In", "In", "In", "In", "In", "As", "As", "As", "As", "As", "Ga", "Ga", "Ga", "Ga", "Ga", "As", "As", "As", "As", "As", "In", "In", "In", "In", "In", "As", "As", "As", "As", "As", "Ga", "Ga", "Ga", "Ga", "Ga", "As", "As", "As", "As", "As", "In", "In", "In", "In", "In", "As", "As", "As", "As", "As", "Ga", "Ga", "Ga", "Ga", "Ga", "As", "As", "As", "As", "As", "In", "In", "In", "In", "In", "In", "Pt", "Pt", "Pt", "Pt", "Pt", "Pt", "Ga", "Ga", "Ga", "Ga", "Ga", "Ga", "Ga", "Ga", "Ga", "Pt", "Pt", "Pt", "Pt", "Pt", "Pt", "Ga", "Ga", "Ga", "Ga", "Ga", "Ga", "Ga", "Ga", "Ga", "Pt", "Pt", "Pt", "Pt", "Pt", "Pt", "Ga", "Ga", "Ga", "Ga", "Ga", "Ga", "Ga", "Ga", "Ga"], "cartesian_positions_angstrom": [[-1.262, 1.383, -12.988], [-0.697, 8.219, -13.057], [-5.376, 6.508, -12.867], [1.86, 6.515, -12.972], [-6.459, 3.703, -12.634], [-2.373, 5.637, -13.16], [-4.354, 10.872, -11.567], [-2.007, 9.758, -11.456], [-0.265, 5.92, -11.61], [-6.049, 8.571, -11.357], [1.579, 8.279, -11.138], [-1.864, 3.606, -11.764], [-3.294, 6.964, -11.304], [-7.503, 6.22, -11.581], [-4.716, 4.521, -10.968], [-3.869, 8.896, -10.001], [-0.289, 0.392, -10.073], [-0.738, 7.914, -10.079], [0.051, 3.991, -9.96], [-3.792, 2.168, -11.118], [-4.485, 6.135, -9.048], [1.007, 6.311, -8.631], [-4.704, 10.726, -8.622], [-0.515, 10.519, -8.678], [-1.907, 5.703, -8.99], [-1.973, 2.298, -9.037], [-7.0, 6.174, -8.679], [-4.222, 4.354, -7.382], [-4.177, 8.04, -7.496], [0.088, 0.207, -7.264], [0.143, 4.022, -7.285], [-0.202, 8.478, -7.378], [-6.186, 4.141, -5.871], [2.188, 4.172, -5.913], [2.012, 8.378, -6.008], [-2.037, 4.135, -5.978], [-2.188, 8.305, -5.952], [-2.077, 10.385, -4.323], [-6.231, 6.231, -4.323], [2.077, 6.231, -4.323], [-2.077, 2.077, -4.323], [-2.077, 6.231, -4.323], [-4.154, 2.077, -2.726], [-4.154, 6.231, -2.726], [-4.154, 10.385, -2.726], [0.0, 2.077, -2.726], [0.0, 6.231, -2.726], [-4.154, 4.154, -1.363], [-4.154, 8.308, -1.363], [0.0, 0.0, -1.363], [0.0, 4.154, -1.363], [0.0, 8.308, -1.363], [-6.231, 4.154, 0.0], [2.077, 4.154, 0.0], [2.077, 8.308, 0.0], [-2.077, 4.154, 0.0], [-2.077, 8.308, 0.0], [-2.077, 10.385, 1.597], [-6.231, 6.231, 1.597], [2.077, 6.231, 1.597], [-2.077, 2.077, 1.597], [-2.077, 6.231, 1.597], [-4.154, 2.077, 3.195], [-4.154, 6.231, 3.195], [-4.154, 10.385, 3.195], [0.0, 2.077, 3.195], [0.0, 6.231, 3.195], [-4.154, 4.154, 4.557], [-4.154, 8.308, 4.557], [0.0, 0.0, 4.557], [0.0, 4.154, 4.557], [0.0, 8.308, 4.557], [-6.234, 4.184, 5.91], [2.075, 4.152, 5.929], [2.078, 8.309, 5.919], [-2.069, 4.155, 5.923], [-2.076, 8.298, 5.904], [-2.074, 10.393, 7.462], [-2.085, 6.237, 7.524], [2.037, 6.238, 7.528], [-2.003, 2.074, 7.525], [-6.216, 6.239, 7.555], [-4.14, 2.132, 9.018], [-4.147, 10.388, 9.056], [-4.136, 6.256, 9.156], [-0.035, 6.237, 9.15], [0.043, 2.057, 9.193], [0.004, 8.409, 10.391], [-4.108, 4.139, 10.464], [-4.166, 8.38, 10.475], [-4.092, 12.372, 10.517], [-0.05, 4.16, 10.548], [2.063, 8.278, 11.74], [-2.074, 8.49, 11.841], [-6.103, 4.144, 11.897], [-2.103, 3.999, 11.946], [2.039, 4.294, 11.953], [-2.314, 6.267, 13.244], [-6.068, 6.317, 13.501], [1.206, 6.499, 13.561], [-1.732, 1.812, 13.602], [-1.073, 10.604, 13.668], [-4.159, 9.351, 13.814], [0.35, 8.85, 15.163], [-3.873, 7.105, 15.294], [3.222, 7.235, 15.406], [0.314, 1.627, 15.344], [-0.805, 6.085, 15.454], [-5.175, 4.515, 15.495], [-0.329, 3.827, 16.303], [-1.818, 8.166, 16.409], [-4.392, 2.515, 16.647], [-7.165, 3.658, 16.748], [-5.97, 6.644, 16.646], [-2.904, 5.088, 16.629], [-4.467, 9.334, 16.717], [-1.737, 0.977, 16.65], [1.237, 6.517, 16.782], [-2.35, 9.953, 18.192], [-2.267, 3.049, 18.033], [1.794, 4.478, 18.167], [0.349, 8.616, 18.134], [-3.853, 7.139, 18.213], [0.427, 1.687, 18.274], [1.082, 6.632, 19.524], [-7.274, 3.792, 19.575], [-3.096, 5.163, 19.506], [-0.302, 3.824, 19.484], [-4.419, 9.168, 19.681], [-4.477, 2.302, 19.662], [-1.665, 0.904, 19.604], [-5.799, 6.323, 19.726], [-1.696, 7.748, 19.559], [3.158, 7.202, 21.007], [-5.264, 4.327, 21.241], [-0.918, 5.808, 20.925], [-2.46, 3.134, 21.0], [1.841, 4.363, 21.118], [-2.48, 9.942, 21.209], [-1.755, 1.062, 22.325], [-6.08, 6.428, 22.517], [-1.596, 7.98, 22.426], [1.11, 6.474, 22.445], [-7.304, 3.77, 22.672], [-3.138, 4.932, 22.69], [-0.325, 3.684, 22.454], [-4.381, 8.909, 22.666], [-4.428, 2.205, 22.639]]}}, {"contact_face": "(01-11)", "contact_strains_percent": [-2.2, -2.6], "area_angstrom2": 103.5, "formula": "As48Ga75In29Pt32", "electron_barrier_eV": -0.05, "hole_barrier_eV": 0.57, "interface_energy_J_per_m2": 1.02, "rough_electron_barriers_at_the_semiconductors_upper_and_lower_faces_from_the_field_in_its_middle_eV": [0.08, -0.17], "k_mesh": [4, 2, 1], "largest_force_eV_per_angstrom": 0.077, "relaxation_settled": true, "thickest_mixed_layer_angstrom": 0.0, "contact_atoms": 82, "contact_atoms_over_3.6_angstrom_from_the_semiconductors": 53, "structure_from_the_learned_potential": {"lattice_angstrom": [[8.308, 0.0, 0.0], [0.0, 12.462, 0.0], [-3.487, -1.798, 38.182]], "species": ["Ga", "Ga", "Ga", "Ga", "Pt", "Pt", "Pt", "Pt", "Ga", "Ga", "Ga", "Ga", "Pt", "Pt", "Pt", "Pt", "Ga", "Ga", "Ga", "Ga", "Ga", "Ga", "In", "In", "In", "In", "As", "As", "As", "As", "As", "As", "In", "Ga", "Ga", "Ga", "Ga", "Ga", "Ga", "Ga", "As", "As", "As", "As", "As", "As", "In", "In", "In", "In", "In", "In", "As", "As", "As", "As", "As", "As", "Ga", "Ga", "Ga", "Ga", "Ga", "Ga", "As", "As", "As", "As", "As", "As", "In", "In", "In", "In", "In", "In", "As", "As", "As", "As", "As", "As", "Ga", "Ga", "Ga", "Ga", "Ga", "Ga", "As", "As", "As", "As", "As", "As", "In", "In", "In", "In", "In", "In", "As", "As", "As", "As", "As", "As", "Ga", "Ga", "Ga", "Ga", "Ga", "Ga", "As", "As", "As", "As", "As", "As", "In", "In", "In", "In", "In", "In", "Ga", "Ga", "Ga", "Ga", "Pt", "Pt", "Pt", "Pt", "Ga", "Ga", "Ga", "Ga", "Pt", "Pt", "Pt", "Pt", "Ga", "Ga", "Ga", "Ga", "Ga", "Ga", "Ga", "Ga", "Pt", "Pt", "Pt", "Pt", "Ga", "Ga", "Ga", "Ga", "Pt", "Pt", "Pt", "Pt", "Ga", "Ga", "Ga", "Ga", "Ga", "Ga", "Ga", "Ga", "Pt", "Pt", "Pt", "Pt", "Ga", "Ga", "Ga", "Ga", "Pt", "Pt", "Pt", "Pt", "Ga", "Ga", "Ga", "Ga"], "cartesian_positions_angstrom": [[5.736, 6.022, -13.728], [1.584, 5.988, -13.724], [3.694, 12.302, -13.601], [-0.421, 12.173, -13.746], [1.669, 10.752, -13.113], [5.778, 10.682, -13.198], [7.783, 4.543, -13.358], [3.666, 4.488, -13.274], [1.75, 2.681, -13.044], [-0.411, 9.23, -12.792], [3.714, 9.2, -12.787], [5.687, 3.123, -12.651], [5.803, 7.969, -12.062], [1.638, 7.949, -12.048], [3.745, 1.79, -11.681], [7.807, 1.836, -12.452], [7.837, 6.523, -11.874], [3.706, 6.522, -11.799], [5.75, 0.339, -11.913], [1.649, 0.303, -11.633], [2.72, 3.99, -10.907], [0.136, 3.818, -10.983], [6.11, 10.21, -10.391], [1.936, 10.114, -10.345], [5.541, 7.086, -9.49], [1.182, 7.073, -9.433], [4.575, 1.974, -8.953], [7.705, 0.492, -10.31], [7.493, 5.222, -9.256], [3.358, 5.551, -9.178], [4.06, 10.477, -8.775], [8.21, 10.352, -8.685], [1.698, 1.936, -9.006], [-0.069, -0.147, -7.239], [8.045, 3.929, -7.22], [8.582, 8.401, -7.264], [4.117, 12.499, -7.414], [3.995, 3.917, -7.414], [4.48, 8.465, -7.382], [7.052, 1.94, -8.408], [6.14, -0.008, -5.928], [5.994, 4.18, -5.898], [6.473, 8.313, -5.919], [2.059, 12.476, -5.974], [1.919, 4.112, -6.0], [2.361, 8.301, -5.952], [6.231, 10.385, -4.323], [6.231, 2.077, -4.323], [6.231, 6.231, -4.323], [2.077, 10.385, -4.323], [2.077, 2.077, -4.323], [2.077, 6.231, -4.323], [0.0, 10.385, -2.726], [8.308, 2.077, -2.726], [8.308, 6.231, -2.726], [4.154, 10.385, -2.726], [4.154, 2.077, -2.726], [4.154, 6.231, -2.726], [0.0, 0.0, -1.363], [8.308, 4.154, -1.363], [8.308, 8.308, -1.363], [4.154, 12.462, -1.363], [4.154, 4.154, -1.363], [4.154, 8.308, -1.363], [6.231, 0.0, 0.0], [6.231, 4.154, 0.0], [6.231, 8.308, 0.0], [2.077, 12.462, 0.0], [2.077, 4.154, 0.0], [2.077, 8.308, 0.0], [6.231, 10.385, 1.597], [6.231, 2.077, 1.597], [6.231, 6.231, 1.597], [2.077, 10.385, 1.597], [2.077, 2.077, 1.597], [2.077, 6.231, 1.597], [0.0, 10.385, 3.195], [8.308, 2.077, 3.195], [8.308, 6.231, 3.195], [4.154, 10.385, 3.195], [4.154, 2.077, 3.195], [4.154, 6.231, 3.195], [0.0, 0.0, 4.557], [8.308, 4.154, 4.557], [8.308, 8.308, 4.557], [4.154, 12.462, 4.557], [4.154, 4.154, 4.557], [4.154, 8.308, 4.557], [6.228, 0.014, 5.938], [6.232, 4.13, 5.919], [6.228, 8.302, 5.925], [2.082, 12.479, 5.94], [2.08, 4.13, 5.92], [2.076, 8.302, 5.926], [6.235, 6.206, 7.496], [2.067, 6.205, 7.498], [6.211, 10.387, 7.505], [2.072, 10.388, 7.506], [6.229, 2.085, 7.559], [2.085, 2.088, 7.563], [4.152, 6.185, 9.081], [8.304, 6.192, 9.094], [8.294, 10.377, 9.092], [4.142, 10.355, 9.124], [0.002, 2.113, 9.177], [4.162, 2.121, 9.196], [0.028, 8.278, 10.412], [4.178, 8.228, 10.443], [0.011, 12.446, 10.445], [4.165, 12.444, 10.454], [8.293, 4.196, 10.576], [4.155, 4.229, 10.596], [2.101, 8.187, 11.782], [6.276, 8.197, 11.784], [6.234, 12.44, 11.86], [2.076, 12.434, 11.86], [2.062, 4.261, 12.006], [6.237, 4.294, 12.024], [5.49, 2.072, 13.244], [1.298, 2.054, 13.242], [2.165, 10.268, 13.313], [6.345, 10.277, 13.319], [1.527, 6.396, 13.683], [6.929, 6.444, 13.698], [0.15, 10.415, 15.217], [4.303, 10.405, 15.218], [2.395, 3.874, 15.325], [6.52, 3.877, 15.374], [4.431, 2.459, 15.634], [0.275, 2.472, 15.639], [2.264, 8.882, 15.691], [6.386, 8.876, 15.689], [6.498, 1.046, 16.078], [4.332, 7.512, 15.981], [2.337, 1.052, 16.08], [0.178, 7.632, 16.182], [2.287, 6.078, 16.419], [6.395, 6.08, 16.477], [4.391, 12.282, 16.846], [0.238, 12.284, 16.86], [0.239, 4.588, 17.051], [4.365, 4.569, 17.064], [6.456, 10.806, 17.246], [2.294, 10.807, 17.248], [4.37, 2.069, 18.27], [0.214, 2.078, 18.259], [2.295, 8.266, 18.268], [6.416, 8.268, 18.272], [6.447, 0.557, 18.815], [0.203, 6.77, 18.612], [2.29, 0.559, 18.815], [4.354, 6.772, 18.606], [0.213, 11.605, 19.334], [2.286, 5.39, 19.104], [4.367, 11.586, 19.286], [6.432, 5.368, 19.096], [4.357, 4.063, 19.78], [6.46, 10.192, 19.875], [0.21, 4.073, 19.761], [2.28, 10.187, 19.878], [6.45, 2.554, 20.232], [0.211, 8.695, 20.241], [2.274, 2.562, 20.23], [4.369, 8.687, 20.234], [6.435, 0.001, 21.36], [0.201, 6.258, 21.33], [2.309, 0.013, 21.347], [4.375, 6.245, 21.336], [0.223, 10.94, 21.882], [2.282, 4.776, 21.759], [4.376, 10.908, 21.786], [6.444, 4.752, 21.762], [2.291, 9.6, 22.48], [4.362, 3.367, 22.314], [6.458, 9.609, 22.495], [0.205, 3.427, 22.358], [6.451, 1.98, 22.865], [0.205, 8.169, 22.92], [2.259, 2.011, 22.858], [4.39, 8.172, 22.91], [0.265, 0.524, 23.222], [2.297, 6.691, 23.35], [4.309, 0.484, 23.209], [6.455, 6.67, 23.374]]}, "structure_relaxed_in_r2scan": {"lattice_angstrom": [[8.308, 0.0, 0.0], [0.0, 12.462, 0.0], [-3.507, -1.78, 38.194]], "species": ["Ga", "Ga", "Ga", "Ga", "Pt", "Pt", "Pt", "Pt", "Ga", "Ga", "Ga", "Ga", "Pt", "Pt", "Pt", "Pt", "Ga", "Ga", "Ga", "Ga", "Ga", "Ga", "In", "In", "In", "In", "As", "As", "As", "As", "As", "As", "In", "Ga", "Ga", "Ga", "Ga", "Ga", "Ga", "Ga", "As", "As", "As", "As", "As", "As", "In", "In", "In", "In", "In", "In", "As", "As", "As", "As", "As", "As", "Ga", "Ga", "Ga", "Ga", "Ga", "Ga", "As", "As", "As", "As", "As", "As", "In", "In", "In", "In", "In", "In", "As", "As", "As", "As", "As", "As", "Ga", "Ga", "Ga", "Ga", "Ga", "Ga", "As", "As", "As", "As", "As", "As", "In", "In", "In", "In", "In", "In", "As", "As", "As", "As", "As", "As", "Ga", "Ga", "Ga", "Ga", "Ga", "Ga", "As", "As", "As", "As", "As", "As", "In", "In", "In", "In", "In", "In", "Ga", "Ga", "Ga", "Ga", "Pt", "Pt", "Pt", "Pt", "Ga", "Ga", "Ga", "Ga", "Pt", "Pt", "Pt", "Pt", "Ga", "Ga", "Ga", "Ga", "Ga", "Ga", "Ga", "Ga", "Pt", "Pt", "Pt", "Pt", "Ga", "Ga", "Ga", "Ga", "Pt", "Pt", "Pt", "Pt", "Ga", "Ga", "Ga", "Ga", "Ga", "Ga", "Ga", "Ga", "Pt", "Pt", "Pt", "Pt", "Ga", "Ga", "Ga", "Ga", "Pt", "Pt", "Pt", "Pt", "Ga", "Ga", "Ga", "Ga"], "cartesian_positions_angstrom": [[5.745, 5.99, -13.722], [1.588, 5.961, -13.729], [3.697, 12.279, -13.58], [-0.428, 12.134, -13.761], [1.689, 10.75, -13.088], [5.768, 10.684, -13.194], [7.789, 4.525, -13.343], [3.682, 4.491, -13.246], [1.766, 2.675, -13.02], [-0.405, 9.236, -12.815], [3.716, 9.198, -12.8], [5.681, 3.12, -12.628], [5.812, 7.967, -12.082], [1.641, 7.933, -12.058], [3.739, 1.781, -11.564], [7.789, 1.806, -12.487], [7.846, 6.527, -11.885], [3.728, 6.544, -11.803], [5.746, 0.36, -11.928], [1.619, 0.329, -11.673], [2.659, 4.022, -10.923], [0.106, 3.759, -10.965], [6.121, 10.179, -10.397], [1.907, 10.064, -10.337], [5.538, 7.092, -9.479], [1.138, 7.041, -9.422], [4.608, 2.001, -8.958], [7.718, 0.438, -10.314], [7.448, 5.197, -9.273], [3.336, 5.55, -9.195], [4.052, 10.486, -8.787], [8.204, 10.321, -8.632], [1.724, 1.944, -9.05], [-0.067, -0.149, -7.234], [8.05, 3.933, -7.218], [8.584, 8.358, -7.247], [4.129, 12.507, -7.458], [3.99, 3.942, -7.436], [4.481, 8.448, -7.406], [7.106, 1.981, -8.501], [6.14, -0.006, -5.932], [5.992, 4.176, -5.893], [6.464, 8.32, -5.901], [2.07, 12.474, -5.975], [1.918, 4.126, -5.982], [2.368, 8.31, -5.937], [6.231, 10.385, -4.323], [6.231, 2.077, -4.323], [6.231, 6.231, -4.323], [2.077, 10.385, -4.323], [2.077, 2.077, -4.323], [2.077, 6.231, -4.323], [0.0, 10.385, -2.726], [8.308, 2.077, -2.726], [8.308, 6.231, -2.726], [4.154, 10.385, -2.726], [4.154, 2.077, -2.726], [4.154, 6.231, -2.726], [0.0, 0.0, -1.363], [8.308, 4.154, -1.363], [8.308, 8.308, -1.363], [4.154, 12.462, -1.363], [4.154, 4.154, -1.363], [4.154, 8.308, -1.363], [6.231, 0.0, 0.0], [6.231, 4.154, 0.0], [6.231, 8.308, 0.0], [2.077, 12.462, 0.0], [2.077, 4.154, 0.0], [2.077, 8.308, 0.0], [6.231, 10.385, 1.597], [6.231, 2.077, 1.597], [6.231, 6.231, 1.597], [2.077, 10.385, 1.597], [2.077, 2.077, 1.597], [2.077, 6.231, 1.597], [0.0, 10.385, 3.195], [8.308, 2.077, 3.195], [8.308, 6.231, 3.195], [4.154, 10.385, 3.195], [4.154, 2.077, 3.195], [4.154, 6.231, 3.195], [0.0, 0.0, 4.557], [8.308, 4.154, 4.557], [8.308, 8.308, 4.557], [4.154, 12.462, 4.557], [4.154, 4.154, 4.557], [4.154, 8.308, 4.557], [6.23, 0.014, 5.931], [6.232, 4.13, 5.91], [6.23, 8.305, 5.914], [2.08, 12.479, 5.932], [2.079, 4.13, 5.91], [2.076, 8.307, 5.914], [6.238, 6.209, 7.49], [2.068, 6.21, 7.489], [6.219, 10.386, 7.511], [2.079, 10.388, 7.512], [6.231, 2.084, 7.562], [2.091, 2.086, 7.566], [4.152, 6.194, 9.055], [8.308, 6.201, 9.071], [8.302, 10.375, 9.096], [4.149, 10.359, 9.121], [0.007, 2.107, 9.171], [4.166, 2.12, 9.192], [0.022, 8.274, 10.418], [4.173, 8.231, 10.431], [0.023, 12.441, 10.461], [4.178, 12.443, 10.467], [8.307, 4.208, 10.557], [4.166, 4.241, 10.576], [2.104, 8.182, 11.763], [6.256, 8.192, 11.762], [6.25, 12.456, 11.868], [2.09, 12.441, 11.865], [2.078, 4.269, 11.959], [6.242, 4.314, 11.971], [5.496, 2.117, 13.238], [1.283, 2.083, 13.228], [2.182, 10.259, 13.319], [6.325, 10.27, 13.315], [1.502, 6.37, 13.667], [6.921, 6.427, 13.695], [0.158, 10.342, 15.254], [4.307, 10.339, 15.251], [2.376, 3.845, 15.376], [6.498, 3.855, 15.451], [4.415, 2.454, 15.639], [0.255, 2.479, 15.639], [2.269, 8.861, 15.709], [6.398, 8.859, 15.692], [6.484, 1.036, 16.112], [4.334, 7.479, 15.956], [2.329, 1.038, 16.107], [0.179, 7.608, 16.188], [2.281, 6.043, 16.425], [6.388, 6.052, 16.504], [4.391, 12.249, 16.837], [0.237, 12.259, 16.838], [0.237, 4.597, 17.076], [4.351, 4.577, 17.089], [6.461, 10.809, 17.249], [2.293, 10.808, 17.258], [4.366, 2.059, 18.266], [0.211, 2.071, 18.251], [2.293, 8.282, 18.256], [6.405, 8.284, 18.248], [6.449, 0.575, 18.819], [0.199, 6.79, 18.627], [2.28, 0.576, 18.817], [4.347, 6.79, 18.622], [0.21, 11.624, 19.329], [2.285, 5.406, 19.122], [4.358, 11.613, 19.282], [6.431, 5.392, 19.124], [4.358, 4.052, 19.784], [6.46, 10.2, 19.878], [0.214, 4.064, 19.759], [2.262, 10.19, 19.899], [6.448, 2.57, 20.246], [0.198, 8.716, 20.24], [2.278, 2.577, 20.24], [4.368, 8.71, 20.234], [6.427, -0.004, 21.351], [0.204, 6.24, 21.321], [2.303, 0.003, 21.34], [4.367, 6.23, 21.323], [0.213, 10.947, 21.934], [2.282, 4.78, 21.781], [4.372, 10.916, 21.783], [6.447, 4.758, 21.766], [2.283, 9.566, 22.465], [4.362, 3.382, 22.34], [6.447, 9.577, 22.48], [0.195, 3.414, 22.358], [6.438, 1.96, 22.886], [0.187, 8.153, 22.91], [2.253, 2.003, 22.858], [4.382, 8.16, 22.899], [0.249, 0.559, 23.211], [2.286, 6.682, 23.396], [4.298, 0.475, 23.228], [6.446, 6.664, 23.407]]}}], "notes_on_the_results": {"notes": ["at electron barriers under 0.17 eV the Fermi level is inside r²SCAN's own conduction band, whose electrons may hold the barrier up", "in 1 of its 3 cells the two crystals have mixed, so the interface isn't abrupt: the barrier there is that of the mixed layer found, and not of the contact's own crystal and face, and the interface energy includes the heat of that reaction, as far as this thin cell and short search let it go", "the search could add or remove atoms at the chemical potentials given, as if from a reservoir, and the interface energy includes what that gained; had the two crystals been their only source, with pure elements left over or the alloy's proportions shifted, the same cells would give 1.03 J/m², or less if those elements reacted in turn", "along (001) this ordered alloy is a stack of pure planes, and the search tried only three of each face's four endings, so which parent compound's layer meets the contact, and a surplus of up to a plane, may come from that limit or from only a slight preference", "the calculated gap is 0.2 to 0.4 eV narrower than the measured one"]}, "run_times": ["structure search with the learned potential PET-MAD, 4 runs (148 to 195 atoms): 1,012 to 1,153 s each on 16 vCPUs (AMD EPYC).", "r²SCAN relaxation in our DFT code, 2 runs (148 to 155 atoms): 457 to 482 s each on 16 vCPUs (AMD EPYC, Intel Xeon).", "r²SCAN single point in our DFT code (155 atoms): 515 s on 60 vCPUs (AMD EPYC).", "r²SCAN single point in our DFT code, 2 runs (148 to 184 atoms): 189 to 253 s each on 60 vCPUs (AMD EPYC).", "r²SCAN relaxation in our DFT code (184 atoms): 222 s on 60 vCPUs (Intel Xeon)."]}